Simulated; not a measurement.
{"formula": "Mn3Al2Si3O12", "space_group": "Ia-3d", "property": "relaxed structure and ground state", "method": {"name": "r²SCAN+D4", "program": "dft", "in_general": "The crystal is relaxed with density functional theory in a plane-wave PAW code, using r²SCAN+D4, with spin. That is r²SCAN, a meta-GGA functional, with the D4 correction for dispersion forces. DFT starts from a learned potential's guess (PET-MAD or PET-OMat) where that lies near the starting structure, and from the starting structure too where the guess goes far. A few collinear magnetic orders are tried wherever a moment survives, and the relaxation keeps the starting symmetry unless such an order lowers it. All this is at 0 K, for perfectly ordered crystals, without zero-point energy, spin–orbit coupling or a Hubbard U. D4 adds an attraction between pairs of atoms, whose strength goes by their elements, their numbers of neighbours and their estimated charges, and a term for triples. For many elements the pairs' strength can change abruptly with the number of neighbours, which put steps of up to 40 meV per atom in the energies of their measured crystals as we scaled the cells. Such steps turned up with Be, Na, Mg, K, Ca, Cr, Mn, Fe, Co, Ni, Rb, Sr, Tc, Ru, Pd, In, Sn, Cs, Ba, Eu, Re, Os, Tl and Pb, though seldom with some of them. Smaller ones, of up to about 7 meV per atom, also turned up with some of the other elements, most often Mo and W."}, "notes": ["The dispersion term of r²SCAN+D4 can change abruptly with an atom's number of neighbours. As we scaled measured crystals' cells, this put steps of up to 36 meV per atom in the energies of some with Mn. We didn't check this crystal or its elements' references for such a step. One could make its cell and energy wrong."], "structure": {"cell": {"a": 11.58}, "sites": [["Mn", "24c", 0.125, 0, 0.25], ["Al", "16a", 0, 0, 0], ["Si", "24d", 0.375, 0, 0.25], ["O", "96h", 0.035, 0.048, 0.6521]], "relaxed_in": "r²SCAN+D4", "starting_structure": "a measured one from the Crystallography Open Database", "before_relaxation": {"space_group": "Ia-3d", "cell": {"a": 11.615}, "sites": [["Mn", "24c", 0.125, 0, 0.25], ["Al", "16a", 0, 0, 0], ["Si", "24d", 0.375, 0, 0.25], ["O", "96h", 0.0348, 0.0479, 0.6523]]}}, "values": {"volume_Å3_per_atom": 9.71, "density_g_per_cm3": 4.23, "formation_energy_eV_per_atom": -2.853, "band_gap_eV": 3.68, "least_direct_gap_eV": 3.72, "magnetic_order": "antiferromagnetic", "net_spin_moment_μB_per_formula_unit": 0.0, "largest_atomic_spin_moment_μB": 4.32}, "measured": ["Measured at 298 K: a = 11.615 Å (Rodehorst et al., American Mineralogist 87, 542, 2002; COD 9002692). The relaxed volume is 0.9% smaller. In the measured cell, the relaxed fractional coordinates put every atom within 0.01 Å of its measured place."], "notes_on_the_results": {"notes": ["Relaxed Mn₃Al₂Si₃O₁₂: space group Ia-3d, 80 atoms in the primitive cell, 9.71 Å³ per atom, 4.23 g/cm³", "Neighbours: Mn has 8 O (4 at 2.24 and 4 at 2.39 Å). Al has 6 O at 1.89 Å [AlO₆ octahedron]. Si has 4 O at 1.64 Å [SiO₄ tetrahedron, angles 101 to 114°]. O has 1 Si at 1.64 Å, 1 Al at 1.89 Å (Si–O–Al 133°) and 2 Mn at 2.24 and 2.39 Å. The shortest Mn–Si distance is 2.90 Å, Mn–Al 3.24 Å, Al–Si 3.24 Å, Mn–Mn 3.55 Å and Si–Si 3.55 Å.", "Formation energy: −2.853 eV per atom, from antiferromagnetic δ-Mn (space group Im-3m, not its usual form), fcc Al (space group Fm-3m), Si (space group Fd-3m) and O₂ molecules.", "Magnetism: antiferromagnetic, with no net moment. Spins are opposed in 2/3 of the Mn–Mn pairs at 3.55 Å. The moments within atomic spheres, whose radii are about 0.4 of each atom's shortest bond and so grow with it, are Mn ±4.31; O ±0.04 and 0.00 μB.", "This is the lowest state found from 21 collinear starts. On the structure relaxed from parallel spins, rougher runs with fewer k-points give the states these energies in meV per Mn, by the share of Mn–Mn pairs that are opposed: this order (2/3 at 3.55 Å, 1/3 at 5.42 Å, 2/3 at 5.79 Å and 2/3 at 6.47 Å), −6.5; 2/3 at 3.55 Å, 1/3 at 5.42 Å, all at 5.79 Å and half at 6.47 Å, −6.4; 2/3 at 3.55 Å, 5/12 at 5.42 Å, 2/3 at 5.79 Å and half at 6.47 Å, −5.9; 2/3 at 3.55 Å, 1/3 at 5.42 Å, 2/3 at 5.79 Å and 1/3 at 6.47 Å, −5.9; parallel, 0. With the full k-points, and relaxed only where that promised a gain, this state lies 6.5 meV per Mn below parallel spins. Relaxing this order promised next to no gain, so its structure is the one to which the parallel start relaxed. The list leaves out further states, from −5.5 up.", "Band gap (r²SCAN+D4): 3.68 eV, indirect, from H to Γ. The least direct gap is 3.72 eV, at Γ."]}, "run_times": {"this_calculation": ["The learned potential PET-OMat, first guess at the structure, which DFT may not use (80 atoms): 19 s on 4 vCPUs (Intel Xeon).", "r²SCAN+D4 single point, 24 runs (spin-polarised): from 11 s (80 atoms, 2×2×2 k-mesh, light settings) to 68 s (80 atoms, 4×4×4 k-mesh) on 16 vCPUs, summing to 9.5 min.", "r²SCAN+D4 single point, 2 runs (80 atoms, 2×2×2 k-mesh, spin-polarised, light settings): 30 s each on 4 vCPUs (AMD EPYC).", "r²SCAN+D4 relaxation (80 atoms, 3×3×3 k-mesh, spin-polarised, 5 steps): 40 s on 16 vCPUs (Intel Xeon).", "r²SCAN+D4 single point with band energies, 2 runs (80 atoms, 4×4×4 k-mesh, spin-polarised): 99 s (bands at 14 k-points) and 1.7 min (bands at 24 k-points) on 16 vCPUs (AMD EPYC).", "Together these used 3.7 vCPU-hours."]}}